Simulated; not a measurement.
{"formula": "NiRuAl2", "space_group": "Fm-3m", "property": "relaxed structure and formation energy", "method": {"name": "r²SCAN", "program": "dft", "known_error": "On alloys and other crystals with few anions or none in our tests, it missed measured formation enthalpies by 0.05 eV per atom and volumes by 1.5% on average. Its competing phases and elements may have used any of our builds. Put on one zero, their energies agreed within 0.13 meV per atom in nine of ten, but about one magnetic run in fifty ended in another state."}, "notes": ["A learned potential took the relaxation's first steps, and DFT finished it. No distortion of lower symmetry was looked for, except any that an order of spins or orbitals brings, so the crystal may be unstable against one.", "The hull is built from a list of measured and predicted phases of these elements, in the same method. Most of those were relaxed by a learned potential and then loosely by DFT, which in a few left the potential's cell as it was.", "In our tests the cohesive energies of 22 transition metals missed by 0.4 eV per atom on average, and a compound carries its elements' errors in proportion.", "The states at the Fermi level are averaged over about 0.1 eV.", "The formation energy is relative to ferromagnetic fcc Ni, hcp Ru and fcc Al.", "The relaxed crystal is itself among the listed phases, one from the Materials Project."], "caution": "Some of these results are doubtful; see the notes after them.", "values": {"formation_energy_eV_per_atom": -0.734, "energy_above_hull_meV_per_atom": 45, "cohesive_energy_eV_per_atom": 5.27, "band_gap_eV": 0.0, "states_at_fermi_level_per_eV_per_atom": 0.4, "unenhanced_sommerfeld_coefficient_mJ_per_K2_per_mol_of_atoms": 0.93, "density_g_per_cm3": 7.11, "volume_Å3_per_atom": 12.49, "magnetic_order": "none", "dimensions_of_bonding": 3, "is_polar": false, "nearest_neighbours_Å": {"Ni–Al": 2.53, "Ru–Al": 2.53}, "neighbours": {"Ni": "8 Al at 2.53 Å and 6 Ru at 2.92 Å", "Ru": "8 Al at 2.53 Å and 6 Ni at 2.92 Å", "Al": "4 Ru at 2.53 Å, 4 Ni at 2.53 Å and 6 Al at 2.92 Å"}, "lowest_mixture_of_other_formulas": [{"formula": "NiRu2Al3", "space_group": "Cmmm", "share_of_atoms": 0.75, "formation_energy_eV_per_atom": -0.782, "structure_is_from": "Alexandria"}, {"formula": "NiAl", "space_group": "Pm-3m", "share_of_atoms": 0.25, "formation_energy_eV_per_atom": -0.676, "structure_is_from": "the Materials Project"}], "energy_above_that_mixture_meV_per_atom": 22}, "structure": {"cell": {"a": 5.846}, "sites": [["Ni", "4a", 0, 0, 0], ["Ru", "4b", 0.5, 0.5, 0.5], ["Al", "8c", 0.25, 0.25, 0.25]], "relaxed_in": "r²SCAN", "before_relaxation": {"source": "a calculated one from the Open Quantum Materials Database", "space_group": "Fm-3m", "cell": {"a": 5.894}, "sites": [["Ni", "4a", 0, 0, 0], ["Ru", "4b", 0.5, 0.5, 0.5], ["Al", "8c", 0.25, 0.25, 0.25]]}}, "notes_on_the_results": {"notes": ["The crystal lies 45 meV per atom above another structure of this formula, one from OQMD in space group P4/mmm. That structure has a formation energy of −0.778 eV per atom and 12.5 Å³ per atom, and is listed with 4 atoms in its primitive cell. On its own mesh of k-points, that structure's gap is zero in r²SCAN.", "No lower state came from starting with parallel or opposed spins."]}, "run_times": {"relaxation_and_ground_state": ["The learned potential PET-OMat, first guess at the structure, which DFT may not use (4 atoms): 10 s on 4 vCPUs (AMD EPYC).", "r²SCAN single point, 8 runs: from 5 s (4 atoms, 9×9×9 k-mesh, light settings) to 17 s (8 atoms, 432 k-points, spin-polarised, light settings) on 4 vCPUs (Intel Xeon), summing to 72 s.", "r²SCAN relaxation, 2 runs (4 atoms): 10 s (9×9×9 k-mesh, 5 steps) and 18 s (16×16×16 k-mesh, 4 steps) on 4 vCPUs (Intel Xeon).", "r²SCAN single point with band energies (4 atoms, 1,024 k-points, bands at 145 k-points): 11 s on 4 vCPUs (Intel Xeon).", "Together these used 8.1 vCPU-minutes."]}}